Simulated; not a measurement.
{"formula": "NbVCo2Si2", "space_group": "Pm", "property": "spin–orbit splittings at the band edges", "method": {"name": "r²SCAN with spin–orbit coupling", "program": "dft", "known_error": "In our tests on 11 semiconductors with no atom heavier than tellurium, r²SCAN's split-off energies were typically 5% under the measured ones (in Carrier and Wei, arXiv:cond-mat/0403409), while its gaps are usually too narrow, and its spin splittings have had only one test against measurement (Sakano et al., arXiv:1205.3005)."}, "notes": ["The bands, and so the gap, were made self-consistent with spin–orbit coupling, with no atom moved.", "Coordinates of k are in the reciprocal axes of the conventional cell.", "The remaining notes are on the crystal's structure and ground state.", "r²SCAN puts the magnetic metals Cr, Fe and Co too low in energy beside many of their compounds, so one that has been made can seem unstable, most of all where that element is among its competing phases.", "In an intermetallic compound, boride, carbide or silicide of a transition metal, the gap in r²SCAN can be too wide as well as too narrow."], "structure": {"cell": {"a": 7.775, "b": 3.885, "c": 11.655, "beta": 109.44}, "sites": [["Nb", "1a", 0, 0, 0], ["Nb", "1a", 0.2495, 0, 0.4973], ["Nb", "1a", 0.5023, 0, 0.0011], ["Nb", "1b", 0.124, 0.5, 0.7471], ["V", "1a", 0.7495, 0, 0.4987], ["V", "1b", 0.3763, 0.5, 0.2513], ["V", "1b", 0.6264, 0.5, 0.7485], ["V", "1b", 0.8758, 0.5, 0.2504], ["Co", "1a", 0.0528, 0, 0.6186], ["Co", "1a", 0.3169, 0, 0.1307], ["Co", "1a", 0.5682, 0, 0.6245], ["Co", "1a", 0.8156, 0, 0.1315], ["Co", "1b", 0.1857, 0.5, 0.3686], ["Co", "1b", 0.4434, 0.5, 0.8713], ["Co", "1b", 0.6866, 0.5, 0.3747], ["Co", "1b", 0.9301, 0.5, 0.8716], ["Si", "1a", 0.1255, 0, 0.2493], ["Si", "1a", 0.3822, 0, 0.7476], ["Si", "1a", 0.6277, 0, 0.2549], ["Si", "1a", 0.868, 0, 0.7458], ["Si", "1b", 0.2527, 0.5, 0.0034], ["Si", "1b", 0.5067, 0.5, 0.4992], ["Si", "1b", 0.7517, 0.5, 0.0021], ["Si", "1b", 0.991, 0.5, 0.4936]], "relaxed_in": "r²SCAN", "starting_structure": "a calculated one from the Open Quantum Materials Database"}, "values": {"r²SCAN_gap_without_the_coupling_eV": 0.82, "r²SCAN_gap_with_the_coupling_eV": 0.81, "valence_top_at": "zone-boundary point k = (0, 0.5, 0)", "conduction_bottom_at": "zone-boundary point k = (0, 0.5, 0.5)", "valence_spin_splitting_meV": 0, "valence_spin_splitting_coefficient_α_eV_Å": "under 0.05", "conduction_spin_splitting_meV": 0, "conduction_spin_splitting_coefficient_α_eV_Å": "under 0.05"}, "ground_state": {"method": "r²SCAN", "program": "dft", "energy_above_hull_meV_per_atom": 56, "magnetic_order": "none"}, "notes_on_the_results": {"notes": ["Without the coupling, neither edge is a threefold level that lies clear of the other bands, so no split-off energy is given.", "Spins at the valence edge: the band's two branches lie within 1 meV of each other. Near the zone-boundary point k = (0, 0.5, 0) they have no splitting that is linear in k, or one with a coefficient under 0.05 eV Å. The fit gives about 0.011, which is too small to be resolved here.", "Spins at the conduction edge: the band's two branches lie within 1 meV of each other. Near the zone-boundary point k = (0, 0.5, 0.5) they have no splitting that is linear in k, or one with a coefficient under 0.05 eV Å."]}, "run_times": {"this_property": ["r²SCAN+SOC single point with band energies (24 atoms, 48 k-points, with a search for the band edges over many further k-points): 7.3 min on 16 vCPUs (Intel Xeon)."]}}